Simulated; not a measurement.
{"property": "core-level binding energies and their shifts (XPS)", "surface": "hydroxylated α-Al₂O₃(0001), with 15.3 bridging OH per nm²", "species": "TaCl5 (tantalum pentachloride), adsorbed whole. Its Ta is bonded to 1 O of the surface. It accepts 6 hydrogen bonds. Within the slab 1 Al–O bond opened.", "structure_from": "r²SCAN+rVV10 in our DFT code relaxed it, after a search with a learned potential. It's a structure in which the adsorbate stays whole, but not the lowest.", "series": ["Core levels after adsorption of compounds of Ta on hydroxylated α-Al₂O₃(0001), with 15.3 bridging OH per nm², changing the ligands", "Core levels after adsorption of the compounds MCl5 on hydroxylated α-Al₂O₃(0001), with 15.3 bridging OH per nm², changing the central atom M", "Core levels after adsorption of TaCl5 on hydroxylated crystalline oxides, changing the oxide", "Core levels after adsorption of TaCl5 on the metals, nitrides and oxides that meet in selective deposition, changing the surface", "Core levels after adsorption of TaCl5 on α-Al₂O₃(0001), changing how the surface is ended"], "slab": "The slab was cut from the bulk crystal, with 4 Al–O₃–Al layers, of which the lowest is held. Each outer Al was replaced by three H. Its back is bare and relaxed. Here its cell has 49 Al, 84 O, 21 H, Ta and 5 Cl in all, on 1.37 nm², which makes 0.73 of the added species per nm².", "definition": "A binding energy is the energy that takes one electron out of that atom's core shell, with the other electrons relaxed and the nuclei held, as in the main line of an X-ray photoelectron spectrum (XPS). It counts from the clean face's vacuum level, with the substrate's own lines held where they are on the clean face, as spectra are aligned in practice. A measured spectrum counts from the sample's Fermi level, and so lies several eV lower, so it's the distances between the lines here, the substrate's included, that compare with one. A shift is this line less the other, so that a positive one is a higher binding energy. Its initial-state part is the change in the depth of the shell's Kohn–Sham level without a hole, and its final-state part is the rest, which is negative where the hole is better screened. Satellites, multiplets and vibrations are left out.", "method": "Plane-wave PAW DFT in VASP 6.6.1, in r²SCAN, HSE06 and PBEsol, all on that one structure, with a cutoff of 450 eV, real-space projectors, Gaussian smearing of 0.05 eV, the Γ point, and the Coulomb kernel cut off across the vacuum. The PAW files are Al_GW, O, H, Ta_pv and Cl_GW. Each energy is the difference of two self-consistent total energies, with and without the hole (ΔSCF). The hole is spherical and has no spin, and the rest of the core is frozen. The runs have no spin. The electron leaves the slab. Our own classical correction turns the thin slab, with a hole in every cell, into a thick solid with one hole. It treats the hole as a charge in a layered dielectric (after Komsa and Pasquarello, Phys. Rev. Lett. 110, 095505, 2013), whose permittivity is the slab's own answer to a field in r²SCAN. With a hole the bands' fillings are held, with few or no empty bands, so VASP's warnings of too few bands and of their order are expected. The energy is minimised until a step gains under 3 meV, or for at most 16 steps (twice, if those still gain over 30), in PBEsol from the ground state's orbitals, and then in each other functional from the last one's. That aims at the state which grows out of the ground state, though where the hole pulls an empty level down, electrons can drift into it. Charges are Bader's, from critic2, and count the hole's own. They're only a rough guide to a shift, since a hole makes its atom's basin swell, and the border between two atoms of one element moves easily. So a species' gain of Bader electrons overstates what the hole draws from the slab, most of all where its atom is bonded to the surface. A bond here is a distance within about 0.4 Å of the sum of two covalent radii.", "scale": "The calculation gives only differences, so each functional is made to match one measured line of each element, which no shift depends on: Ta 4f7/2 at 21.6 eV from the Fermi level in tantalum (as given by the X-Ray Data Booklet), with HSE06 made to match r²SCAN on TaCl5 gas instead; Cl 2p3/2 at 207.39 eV in HCl gas (as given by Beach, 1985); O 1s at 539.9 eV in H2O gas (as given by Ozaki et al., 2016); Al 2p3/2 at 72.7 eV from the Fermi level in aluminium (as given by Preobrajenski et al., 2021), with HSE06 made to match r²SCAN on AlCl3 gas instead. ", "known_errors": "Our lab check was on OH, water and small molecules on oxides, half of them on TiO₂. r²SCAN missed 14 measured shifts between two lines of one element in one sample by 0.30 eV on average, or 11% of their mean size (HSE06 by 0.31 eV and PBEsol by 0.29 eV), and by 1.1 at most, and had the right sign in 14 of the 14 of 0.2 eV or more. It missed 4 distances between lines of unlike elements by 0.34 eV on average, or 0.16% (HSE06 by 0.26 eV and PBEsol by 0.53 eV), and by 0.5 at most. That met our own marks. It had no case like this one, with such a species on this sort of substrate, so these values' errors may be larger. A transition metal's own line in a compound is less sure: r²SCAN missed 6 measured shifts of Ti, Cr, Fe and Co between gases by 0.45 eV on average, or 18% (HSE06 by 0.30 eV). The scale of Ta and Al is set in a metallic crystal, and carries over to other materials less well. On such scales r²SCAN's binding energies of gases were off from measurements by -0.1 to +0.1 eV for Sn, -1.2 to -0.3 eV for Ti, -1.1 to -0.3 eV for Cr, +0.3 to +0.4 eV for Fe and +0.2 to +0.9 eV for Co (at most 0.3%), and no other element was tested. A distance between such a line and another element's has that error too, and shifts between like compounds should be surer. On the molecules by which we chose the PAW files, r²SCAN's shifts differed on average from those of all-electron PySCF, whose whole core relaxes, by 0.19 eV for Ta (6%; 3 molecules; 0.07 eV in the final-state part alone), 0.09 eV for Cl (3%; 7 molecules; 0.03 eV in the final-state part alone), 0.03 eV for O (2%; 8 molecules; 0.05 eV in the final-state part alone) and 0.15 eV for Al (6%; 6 molecules; 0.09 eV in the final-state part alone). In tests on a few insulators and semiconductors, a line moved by 0.03 eV on average and 0.16 at most with the holes twice as far apart, at the same coverage (21 holes, in PBEsol); by 0.03 eV on average and 0.10 at most with a thicker slab (9 holes, in PBEsol); by 0.01 eV on average and 0.08 at most with a finer k-mesh (15 holes, in PBEsol); by 0.03 eV on average and 0.13 at most with a cutoff of 600 eV and exact projectors (9 holes, in r²SCAN). Between our thin slabs of one compound, the distance of the substrate's own lines from each other varies by up to about 0.4 eV (0.7 in SrTiO₃). No shift of a surface species from a free molecule was checked against measurements, and such a one also has the error of the face's vacuum level. The lines are for this coverage, and include the field of the species in the other cells. In three PBEsol tests outside metals, a quarter of the coverage moved a line by 0.14 to 0.37 eV, or 14 to 27% of the species' change to the vacuum level. A line also depends on its structure: bonds 0.02 Å shorter moved one molecule's Hf 4f by 0.22 eV.", "substrate": {"about": "Its own lines are of a hole on one atom near the clean slab's middle, which is only 4 Å under its outermost atoms, moved by their initial-state shifts to the mean of that element's atoms there.", "binding_energy_eV": {"Al 2p3/2": {"r²SCAN": 77.52, "HSE06": 77.42, "PBEsol": 77.28}, "O 1s": {"r²SCAN": 534.24, "HSE06": 534.16, "PBEsol": 534.34}}, "standard_deviation_of_those_atoms'_levels_in_r²SCAN_eV": {"Al": 0.13, "O": 0.04}, "electronic_permittivity_in_the_slab's_middle_in_r²SCAN": 3.1, "change_of_the_vacuum_level_from_the_clean_face's_in_r²SCAN_eV": 1.56}, "lines": [{"line": "Ta 4f7/2", "atom": "Ta1", "which_is": "Ta in TaCl5, bonded to 5 Cl, and to O of the surface", "atoms_like_it_with_itself": 1, "bond_lengths_ang": {"Cl": [2.32, 2.36, 2.36, 2.37, 2.39], "surface O": [2.03]}, "height_over_the_clean_face's_outermost_heavy_atom_ang": 2.8, "rerun": "So r²SCAN and HSE06 were run again from r²SCAN's own ground state, which stops sooner, with less of that transfer, and those are the values here. Where a transfer is real, the first value may be the better one. PBEsol's correction for the images takes the new dipole too. At first r²SCAN gave 31.16 eV.", "doubt": "Its energy was slow to settle, probably as electrons drifted into a level that the hole pulls down. So every functional's value may include some or all of that transfer, and a measured line may be split, or lie higher. ", "binding_energy_eV": {"r²SCAN": 31.35, "HSE06": 31.45, "PBEsol": 30.67}, "shifts": [{"from": "free TaCl5's Ta bonded to 5 Cl", "eV": {"r²SCAN": -2.5, "HSE06": -2.39, "PBEsol": -2.58}, "initial-state_part_in_r²SCAN_eV": -1.4, "final-state_part_in_r²SCAN_eV": -1.1}], "in_r²SCAN": {"bader_charge_without_and_with_the_hole_e": [2.63, 2.32], "species'_gain_of_bader_electrons_with_the_hole": 0.38, "correction_for_the_hole's_images_already_included_eV": 2.55}}, {"line": "Cl 2p3/2", "atom": "Cl2", "which_is": "Cl in TaCl5, bonded to Ta", "atoms_like_it_with_itself": 5, "bond_lengths_ang": {"Ta": [2.37]}, "hydrogen_bonds": ["accepted from O, 2.48 Å from the H", "accepted from O, 2.23 Å from the H"], "height_over_the_clean_face's_outermost_heavy_atom_ang": 2.9, "binding_energy_eV": {"r²SCAN": 203.25, "HSE06": 203.26, "PBEsol": 203.26}, "shifts": [{"from": "free TaCl5's Cl bonded to Ta (the mean of 5 such atoms, at 205.97 eV in r²SCAN, which lie from 205.54 to 206.26)", "eV": {"r²SCAN": -2.72, "HSE06": -2.75, "PBEsol": -2.71}, "initial-state_part_in_r²SCAN_eV": -1.89, "final-state_part_in_r²SCAN_eV": -0.83}], "in_r²SCAN": {"bader_charge_without_and_with_the_hole_e": [-0.58, 0.06], "species'_gain_of_bader_electrons_with_the_hole": 0.14, "range_of_the_like_atoms'_initial-state_shifts_from_this_one_eV": [-0.31, 0.09], "correction_for_the_hole's_images_already_included_eV": 2.58}}, {"line": "O 1s", "atom": "O3", "which_is": "surface O bonded to H and Al, and to Ta of the species", "atoms_like_it_with_itself": 1, "bond_lengths_ang": {"H": [1.0], "Al": [2.2], "species Ta": [2.03]}, "hydrogen_bonds": ["donated to O, 1.75 Å from the H"], "height_over_the_clean_face's_outermost_heavy_atom_ang": 0.8, "binding_energy_eV": {"r²SCAN": 535.85, "HSE06": 535.8, "PBEsol": 535.81}, "shifts": [{"from": "the substrate's own line", "eV": {"r²SCAN": 1.61, "HSE06": 1.65, "PBEsol": 1.47}, "initial-state_part_in_r²SCAN_eV": 1.96, "final-state_part_in_r²SCAN_eV": -0.35}], "in_r²SCAN": {"bader_charge_without_and_with_the_hole_e": [-1.34, -0.86], "correction_for_the_hole's_images_already_included_eV": 2.46}}, {"line": "Al 2p3/2", "atom": "Al4", "which_is": "surface Al bonded to 5 O", "atoms_like_it_with_itself": 1, "bond_lengths_ang": {"O": [1.78, 1.84, 1.85, 1.86, 1.91]}, "height_over_the_clean_face's_outermost_heavy_atom_ang": -1.4, "binding_energy_eV": {"r²SCAN": 77.96, "HSE06": 77.89, "PBEsol": 77.73}, "shifts": [{"from": "the substrate's own line", "eV": {"r²SCAN": 0.44, "HSE06": 0.48, "PBEsol": 0.45}, "initial-state_part_in_r²SCAN_eV": 0.3, "final-state_part_in_r²SCAN_eV": 0.14}], "in_r²SCAN": {"bader_charge_without_and_with_the_hole_e": [2.5, 2.96], "correction_for_the_hole's_images_already_included_eV": 2.23}}], "agreement_of_the_functionals": {"shifts_whose_sign_they_agree_on": 4, "shifts_whose_sign_they_disagree_on": 0, "their_mean_span": "0.11 eV, or 6% of the shifts' mean size"}, "clean_face's_top_atoms'_binding_energies_in_r²SCAN_eV": ["O bonded to H and 2 Al, 0.0 Å deep: 535.89", "Al bonded to 6 O, 0.9 Å deep: 77.47", "Al bonded to 6 O, 1.2 Å deep: 77.80", "O bonded to 4 Al, 2.2 Å deep: 534.48"], "structure": {"about": "In Å, with z along the outward normal. The atoms with lines are numbered, and the rest of the species and the slab's nearest atoms follow.", "cell_ang": [[12.576, 0.0, 0.0], [-6.288, 10.891, 0.0], [0.0, 0.0, 22.0]], "atoms": ["Ta1 0.00 0.00 0.00", "Cl2 2.19 -0.91 0.03", "O3 0.05 0.01 -2.03", "Al4 -1.82 0.77 -4.22", "Cl -0.01 0.06 2.32", "Cl 0.91 2.18 0.03", "Cl -0.91 -2.17 0.09", "Cl -2.22 0.90 -0.03", "H 0.85 0.54 -2.35", "O -3.34 1.19 -5.04", "O -1.26 -0.83 -4.93", "O -0.54 1.85 -5.01", "O -1.84 2.10 -2.92", "O -2.83 -0.23 -2.95", "H -0.88 -2.65 -1.98", "H 0.93 2.87 -2.02", "Al 0.12 -1.40 -3.71", "H 1.88 -1.76 -2.00", "H -2.72 0.05 -2.03", "H -1.80 1.93 -1.98", "H 2.92 0.34 -1.98", "O 1.67 -1.87 -2.93", "O 2.54 0.63 -2.82", "Al -4.44 0.21 -3.73", "Al -0.78 3.31 -3.73", "O -1.07 -2.45 -2.91", "O 0.76 2.85 -2.96", "O 1.18 -0.36 -4.91", "O -2.19 3.77 -5.00", "H -4.10 2.39 -2.82", "Al -3.52 2.83 -5.87", "O -4.12 -1.23 -5.00"]}, "run_times": ["the ground state of a slab in VASP, in PBEsol and then r²SCAN and then HSE06, with its answer to a field (160 atoms): 1,401 s on 16 vCPUs (AMD EPYC).", "a core hole of a slab in VASP, in PBEsol and then r²SCAN and then HSE06, 4 runs (160 atoms): 1,159 to 1,442 s each on 16 vCPUs (AMD EPYC, Intel Xeon).", "a core hole of a slab in VASP, in r²SCAN and then HSE06 (160 atoms): 2,190 s on 16 vCPUs (AMD EPYC)."]}